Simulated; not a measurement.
{"formula": "Sr11Ru10O33", "space_group": "P-1", "property": "relaxed structure and formation energy", "method": {"name": "r²SCAN", "program": "dft", "known_error": "On oxides and halides in our tests, it missed measured formation enthalpies by 0.07 eV per atom and volumes by 1% on average. Its competing phases and elements may have used any of our builds. Put on one zero, their energies agreed within 0.13 meV per atom in nine of ten, but about one magnetic run in fifty ended in another state."}, "notes": ["DFT took every step of the relaxation. No distortion of lower symmetry was looked for, except any that an order of spins or orbitals brings, so the crystal may be unstable against one.", "The hull is built from a list of measured and predicted phases of these elements, in the same method. Most of those were relaxed by a learned potential and then loosely by DFT, which in a few left the potential's cell as it was.", "In our tests the cohesive energies of 22 transition metals missed by 0.4 eV per atom on average, and a compound carries its elements' errors in proportion.", "A label such as Sr1 counts that element's sites, in the structure's order.", "The formation energy is relative to fcc Sr (ferromagnetic in r²SCAN, unlike the real metal; the moments lower that metal by about 8 meV per Sr atom), hcp Ru and O₂ molecules.", "The calculation leaves out spin–orbit coupling, which is strong on Ru, and can change or remove the moments, and with them the order and any gap.", "r²SCAN can choose the wrong magnetic order, or give one to a crystal that really has none."], "caution": "Some of these results are doubtful; see the notes after them.", "structure": {"cell": {"a": 8.827, "b": 8.795, "c": 9.647, "alpha": 100.49, "beta": 90.21, "gamma": 113.8}, "sites": [["Sr", "1a", 0, 0, 0], ["Sr", "2i", 0.111, 0.746, 0.4557], ["Sr", "2i", 0.1875, 0.4594, 0.9074], ["Sr", "2i", 0.2883, 0.1766, 0.3775], ["Sr", "2i", 0.3679, 0.9083, 0.8022], ["Sr", "2i", 0.46, 0.6596, 0.2793], ["Ru", "2i", 0.0496, 0.3651, 0.2276], ["Ru", "2i", 0.1359, 0.0894, 0.6868], ["Ru", "2i", 0.2306, 0.8206, 0.1342], ["Ru", "2i", 0.3124, 0.5405, 0.5892], ["Ru", "2i", 0.4055, 0.2711, 0.0471], ["O", "1b", 0, 0, 0.5], ["O", "1e", 0.5, 0.5, 0], ["O", "1h", 0.5, 0.5, 0.5], ["O", "2i", 0.058, 0.8703, 0.7465], ["O", "2i", 0.0563, 0.8713, 0.2254], ["O", "2i", 0.0675, 0.6931, 0.9602], ["O", "2i", 0.1387, 0.5892, 0.6896], ["O", "2i", 0.1587, 0.6062, 0.2122], ["O", "2i", 0.1601, 0.4163, 0.4219], ["O", "2i", 0.2324, 0.3181, 0.6492], ["O", "2i", 0.2314, 0.3189, 0.1463], ["O", "2i", 0.264, 0.1942, 0.8688], ["O", "2i", 0.3071, 0.0472, 0.6016], ["O", "2i", 0.3063, 0.0305, 0.0621], ["O", "2i", 0.3682, 0.9273, 0.2998], ["O", "2i", 0.3882, 0.7442, 0.531], ["O", "2i", 0.4065, 0.7621, 0.0434], ["O", "2i", 0.4613, 0.659, 0.7689]], "relaxed_in": "r²SCAN", "before_relaxation": {"source": "a calculated one from the Materials Project", "space_group": "P-1", "cell": {"a": 8.895, "b": 8.947, "c": 9.736, "alpha": 100.83, "beta": 90.11, "gamma": 113.48}, "sites": [["Sr", "1a", 0, 0, 0], ["Sr", "2i", 0.115, 0.7433, 0.457], ["Sr", "2i", 0.1811, 0.4563, 0.909], ["Sr", "2i", 0.2864, 0.1719, 0.3727], ["Sr", "2i", 0.3726, 0.9153, 0.8003], ["Sr", "2i", 0.4565, 0.6582, 0.2881], ["Ru", "2i", 0.0481, 0.3643, 0.2287], ["Ru", "2i", 0.1368, 0.0898, 0.6828], ["Ru", "2i", 0.2295, 0.819, 0.1335], ["Ru", "2i", 0.3158, 0.5449, 0.5908], ["Ru", "2i", 0.4094, 0.2755, 0.048], ["O", "1b", 0, 0, 0.5], ["O", "1e", 0.5, 0.5, 0], ["O", "1h", 0.5, 0.5, 0.5], ["O", "2i", 0.0411, 0.8612, 0.7276], ["O", "2i", 0.0508, 0.8621, 0.2208], ["O", "2i", 0.0864, 0.7226, 0.9489], ["O", "2i", 0.1335, 0.5858, 0.6826], ["O", "2i", 0.1376, 0.5923, 0.1795], ["O", "2i", 0.1825, 0.4531, 0.4121], ["O", "2i", 0.2236, 0.3112, 0.6406], ["O", "2i", 0.2265, 0.3181, 0.1353], ["O", "2i", 0.2681, 0.1795, 0.8669], ["O", "2i", 0.3084, 0.0459, 0.5957], ["O", "2i", 0.3169, 0.0444, 0.0871], ["O", "2i", 0.3575, 0.9044, 0.3067], ["O", "2i", 0.4049, 0.7618, 0.5495], ["O", "2i", 0.4102, 0.7691, 0.0413], ["O", "2i", 0.4515, 0.6319, 0.7725]]}}, "values": {"formation_energy_eV_per_atom": -2.049, "energy_above_hull_meV_per_atom": 18, "cohesive_energy_eV_per_atom": 5.32, "band_gap_eV": 0.27, "density_g_per_cm3": 6.19, "volume_Å3_per_atom": 12.43, "magnetic_order": "antiferromagnetic", "kind_of_order_is_decided_in_this_method": true, "net_moment_μB_per_formula_unit": 0.0, "dimensions_of_bonding": 3, "is_polar": false, "nearest_neighbours_Å": {"Ru–O": 1.84, "Sr–O": 2.51}, "neighbours": {"Sr1 and Sr3": "12 O at 2.59 to 3.05 Å [SrO₁₂ cuboctahedron]", "Sr2, Sr4, Sr5 and Sr6": "12 O at 2.51 to 3.16 Å [SrO₁₂ cuboctahedron]", "Ru1, Ru2, Ru3, Ru4 and Ru5": "6 O at 1.84 to 2.04 Å [RuO₆ octahedron, angles 85 to 96°]", "O1, O2, O3, O4, O5, O7, O10, O11, O12, O14, O17 and O18": "2 Ru at 1.94 to 2.02 Å (163 to 180° apart) and 4 Sr at 2.61 to 3.12 Å", "O6 and O9": "2 Ru at 1.94 to 2.04 Å (160 to 162° apart) and 4 Sr at 2.59 to 3.16 Å", "O8": "2 Ru at 1.98 and 2.02 Å (162° apart) and 4 Sr (2 at 2.57, 1 at 3.04 and 1 at 3.05 Å)", "O13, O15 and O16": "1 Ru at 1.84 to 1.86 Å and 4 Sr at 2.51 to 2.82 Å"}, "shortest_distances_of_other_pairs_Å": {"Sr–Ru": 3.33, "Sr–Sr": 3.69, "Ru–Ru": 3.88}, "lowest_mixture_of_other_formulas": [{"formula": "SrRuO3", "space_group": "Pnma", "share_of_atoms": 0.556, "formation_energy_eV_per_atom": -2.052, "structure_is_from": "the Materials Project"}, {"formula": "Sr5Ru4O15", "space_group": "P-3c1", "share_of_atoms": 0.444, "formation_energy_eV_per_atom": -2.084, "structure_is_by_analogy": true}], "energy_above_that_mixture_meV_per_atom": 18}, "notes_on_the_results": {"notes": ["Through their 12 O, Sr1 and Sr3 each share faces with 6 Sr and 8 Ru, and corners with 12 Sr. Through their 12 O, Sr2 and Sr4 to Sr6 each share faces with 6 Sr and 7 Ru, and corners with 12 Sr. Through their 6 O, Ru1 and Ru5 each share faces with 8 Sr, and corners with 6 Ru (Ru–O–Ru 160 to 180°). Through their 6 O, Ru2 to Ru4 each share faces with 8 Sr, and corners with 5 Ru (Ru–O–Ru 160 to 180°).", "Started from a learned potential's guess instead, DFT ends with 26 of the 54 atoms over 0.15 Å from the places that are given, by up to 0.69 Å for O. That is 19 meV lower for all 54 atoms together.", "No other structure of this formula was found to lie lower.", "Whether the band gap is direct is left open, since the calculated cell, of 108 atoms, is nearly 22 copies of a smaller one, whose bands it folds together.", "Without a U, the gap in r²SCAN of a compound with moments on an open d shell can be several times too narrow."]}, "run_times": {"relaxation_and_ground_state": ["The learned potential PET-MAD, first guess at the structure, which DFT may not use (54 atoms): 31 s on 4 vCPUs (AMD EPYC).", "r²SCAN single point, 120 runs: from 30 s (54 atoms, 48 k-points, light settings) to 8.3 min (108 atoms, 96 k-points, spin-polarised) on 16 vCPUs (AMD EPYC), summing to 4.0 h.", "r²SCAN relaxation, 17 runs (spin-polarised): from 78 s (54 atoms, 3×3×3 k-mesh, 7 steps) to 5.8 min (108 atoms, 32 k-points, 6 steps) on 16 vCPUs (AMD EPYC), summing to 63 min.", "r²SCAN single point with band energies, 2 runs (108 atoms, 96 k-points, spin-polarised): 8.4 min (bands at 36 k-points) and 11 min (bands at 76 k-points) on 16 vCPUs (AMD EPYC).", "Together these used 85 vCPU-hours."]}}